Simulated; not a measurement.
{"formula": "C7H7BrOS", "space_group": "P2_12_12_1", "property": "refractive index and optical absorption", "method": {"name": "r²SCAN+rVV10 by independent particles, moved to HSE06's gap, without excitons, local fields, phonons or spin–orbit coupling", "program": "dft", "known_error": "In our tests on three crystals of molecules or rare-gas atoms the refractive index was 6 to 9% too high, partly because their relaxed cells are denser than the measured ones."}, "notes": ["Local fields, which are strong in a molecule or a molecular ion, would lower the index most along its bonds, and can halve the birefringence, though they hardly changed a carbonate's.", "The onsets rest on HSE06's gap, which is too narrow in such crystals, and leave out excitons, which lower a real edge and so take back much of that error, or reverse it. In our two tests, that gap lay 0.3 and 0.4 eV above the measured edge of absorption.", "Coordinates of k are in the reciprocal axes of the conventional cell.", "The remaining notes are on the crystal's structure and ground state.", "In a crystal of molecules, the gap in r²SCAN+rVV10 was typically 35 to 45% narrower than by G₀W₀ in our tests."], "structure": {"cell": {"a": 8.505, "b": 9.396, "c": 9.982}, "sites": [["C", "4a", 0.0238, 0.1309, 0.4928], ["C", "4a", 0.0403, 0.1437, 0.3552], ["C", "4a", 0.0687, 0.2437, 0.5745], ["C", "4a", 0.1023, 0.2684, 0.3023], ["C", "4a", 0.1275, 0.3693, 0.5214], ["C", "4a", 0.1465, 0.3819, 0.3831], ["C", "4a", 0.1897, 0.0931, 0.7785], ["H", "4a", 0.0235, 0.5337, 0.9644], ["H", "4a", 0.0052, 0.0576, 0.2898], ["H", "4a", 0.161, 0.4558, 0.5874], ["H", "4a", 0.1551, -0.0018, 0.723], ["H", "4a", 0.198, 0.4776, 0.3411], ["H", "4a", 0.192, 0.0708, 0.8857], ["H", "4a", 0.1976, 0.8652, 0.2444], ["O", "4a", 0.1054, 0.3628, 0.8127], ["S", "4a", 0.0425, 0.2281, 0.7519], ["Br", "4a", 0.1222, 0.2834, 0.1129]], "relaxed_in": "r²SCAN+rVV10", "starting_structure": "a measured one from the Crystallography Open Database"}, "values": {"refractive_index_at_long_wavelengths": 1.77, "electronic_permittivity": 3.14, "refractive_index_at_589_nm": 1.82, "refractive_index_at_589_nm_by_polarisation": {"along a": 1.61, "along b": 1.81, "along c": 2.0}, "birefringence_at_long_wavelengths": 0.351, "birefringence_at_589_nm": 0.394, "abbe_number": 25, "onset_of_direct_absorption_at_1_per_μm_eV": 4.66, "onset_above_band_gap_eV": 0.09, "onset_of_direct_absorption_at_10_per_μm_eV": 4.74, "direct_absorption_at_589_nm_per_μm": 0, "efficiency_of_an_ideal_solar_cell_0.5_μm_thick_by_direct_absorption_percent": 0.0}, "ground_state": {"method": "r²SCAN+rVV10", "program": "dft", "energy_above_hull_meV_per_atom": 234, "magnetic_order": "none"}, "notes_on_the_results": {"notes": ["Every transition is moved up by 0.92 eV, which makes the least direct gap 4.65 eV, as in HSE06. The band gap in HSE06 is 4.57 eV, and without phonons nothing is absorbed between the two.", "The transition across r²SCAN+rVV10's least direct gap, at a point near k = (0.18, 0, 0), is weak: its Kane energy 2|p|²/m is 0.01 eV, as a mean over polarisations (0.04 along a, 0.00 along b and 0.00 along c). The first transition at that point whose mean Kane energy is 1 eV or more lies 0.63 eV higher. But absorption is strong just above that gap, so the transition across the least direct gap doesn't describe the edge.", "The polarisations' onsets lie close together: their spread, from where one reaches 1 per μm to where all do, is 0.04 eV.", "Up to 12 eV, the mean ε₂, smoothed by 0.1 eV, has 6 peaks, of which the lowest in energy and the most prominent are 2.5 at 5.2 eV, 6.2 at 6.0 eV, 1.6 at 7.4 eV and 2.9 at 9.2 eV.", "The remaining notes are on the crystal's structure and ground state.", "Its volume ends 7% smaller than in the measured structure from which it began. The calculation leaves out thermal and zero-point expansion."]}, "run_times": {"this_property": ["HSE06 single point with band energies (68 atoms, 8 k-points, bands at 6 k-points): 35 s on 32 vCPUs (AMD EPYC).", "r²SCAN+rVV10 single point with independent-particle optics (68 atoms, 24 k-points, 12-point k-mesh for the optics, 289 bands, k·p interpolation between the k-points): 82 s on 16 vCPUs (Intel Xeon).", "r²SCAN+rVV10 single point with independent-particle optics (68 atoms, 24 k-points, 1 k-point for the optics, 109 empty bands): 47 s on 16 vCPUs (Intel Xeon).", "Together these used 53 vCPU-minutes."]}}